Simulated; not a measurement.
{"formula": "Zr4CoSn", "space_group": "P4/mcc", "property": "electric field gradients and quadrupole couplings", "method": {"name": "r²SCAN", "program": "dft", "known_error": "In our tests on 74 crystals, none a known magnet or with a U, 83 quadrupole couplings lay typically 10% from the measured ones, but small ones can be far off, and in four salts with nearly degenerate d orbitals Fe's Mössbauer splittings were mostly 1.6 to 3 times too large."}, "notes": ["The gradients are for atoms at rest. Vzz is the tensor's principal value of largest size. A coupling is the size of eQVzz/h, for the isotope's tabulated quadrupole moment Q (Stone, IAEA, INDC(NDS)-0833, 2021).", "Spin–orbit coupling is left out, which can move the gradients at and beside Sn. In our tests it moved some heavy elements' by next to nothing, and Bi's in Bi₂Se₃ by over half.", "The gradients are those of the magnetic state, whose order, uneven filling of the orbitals or slight distortion can give a site a gradient or an asymmetry that the structure's symmetry forbids. Where it makes a site's atoms differ, the largest is given. An NQR line leaves out the hyperfine field of that order, which would split it.", "The remaining notes are on the crystal's structure and ground state.", "r²SCAN puts the magnetic metals Cr, Fe and Co too low in energy beside many of their compounds, so one that has been made can seem unstable, most of all where that element is among its competing phases."], "caution": "Some of these results are doubtful; see the notes after them.", "values": {"sites": {"Zr": {"Vzz_1e21_V_per_m2": 6.84, "asymmetry": 0.33, "isotope": "91Zr", "quadrupole_coupling_size_MHz": 29.1, "highest_NQR_line_MHz": 8.56}, "Co": {"Vzz_1e21_V_per_m2": 0.75, "asymmetry": 0.0, "Vzz_axis": "along c (towards a neighbouring Co)", "isotope": "59Co", "quadrupole_coupling_size_MHz": 7.66, "highest_NQR_line_MHz": 1.64}, "Sn": {"Vzz_1e21_V_per_m2": 17.9, "asymmetry": 0.0}}}, "structure": {"cell": {"a": 6.661, "c": 5.645}, "sites": [["Zr", "8m", 0.1398, 0.3169, 0], ["Co", "2a", 0, 0, 0.25], ["Sn", "2c", 0.5, 0.5, 0.25]], "relaxed_in": "r²SCAN", "starting_structure": "a calculated one from the Alexandria database"}, "ground_state": {"method": "r²SCAN", "program": "dft", "energy_above_hull_meV_per_atom": 88, "magnetic_order": "antiferromagnetic", "kind_of_order_is_decided_in_this_method": false}, "notes_on_the_results": {"notes": ["By Löwdin's projections, Co's d orbitals hold 7.87 electrons, and dxy + dx²−y² − (dxz + dyz)/2 − dz² is +0.06, with z along the axis of Vzz. These counts move charge from anions to cations, so they compare only between sites with like neighbours, and to about 0.03 electron. A positive imbalance makes Vzz more positive, but uneven p orbitals, which aren't counted, often outweigh it.", "At Zr and Sn, a coarser mesh of k-points may change the gradient by up to a quarter, or by 0.04 × 10²¹ V/m² where it is small.", "The remaining notes are on the crystal's structure and ground state.", "The magnetic order is undecided, since the lowest states are too close to rank with confidence. DFT often gives a metal weak moments that the real one lacks, so this one's may not be real."]}, "run_times": {"this_property": ["r²SCAN single point with electric field gradients, 2 runs (24 atoms, spin-polarised): 77 s (192 k-points) and 2.6 min (384 k-points) on 16 vCPUs.", "r²SCAN single point (24 atoms, 192 k-points, spin-polarised): 71 s on 16 vCPUs (AMD EPYC).", "Together these used 82 vCPU-minutes."]}}